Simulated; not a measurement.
{"formula": "Sc4Mg3Pd", "space_group": "P4/mmm", "property": "optical response and colour of a metal", "method": {"name": "r²SCAN", "program": "dft", "known_error": "In our tests on 21 metals, its reflectance near 633 nm missed the measured one by 4 percentage points in the median, but by 19 to 28 in copper, TiN and AuAl₂, and in an earlier test by 38 in VN."}, "notes": ["The spectrum is that of independent particles, without local fields or spin–orbit coupling. The free electrons' damping isn't calculated, but taken as 0.1 eV. The transitions between bands are smeared by 0.1 eV, and their lifetimes, which would smooth peaks and dips, are left out.", "A reflectance is a flat surface's at normal incidence, and the colour is that of its mirror reflection in daylight. They and ε are means over polarisations. The film is free-standing and has that mean ε, and the sunlight is AM1.5G. The sphere is far smaller than the wavelength, and a value for a range is a mean over photon energy.", "These are the figures of the magnetic order that is given, and can change much with that order. The plasma energy and colour can be far off if the moments are false.", "The lowest plasmon is taken as the first energy at which ε₁ rises through zero with an ε₂ under 2, or under 5 if that zero is sharp. The strongest peak of energy loss can lie far higher. Over 8 eV ε₁ often grazes zero, so the plasmon can be many eV wide, and another zero could have counted. Its energy hasn't been tested against measurement."], "caution": "The crystal's structure or ground state is in some doubt; see the notes after the results.", "values": {"unscreened_plasma_energy_of_free_electrons_eV": 3.4, "least_unscreened_plasma_energy_over_polarisations_eV": 3.31, "polarisation_of_plasmon_and_onset": "none, as they are those of the mean ε", "lowest_plasmon_eV": 11.82, "interband_onset_eV": null, "reflectance_percent": {"450 nm": 51, "550 nm": 51, "633 nm": 53, "650 nm": 54}, "permittivity_at_633_nm": {"ε1": -3.8, "ε2": 14}, "interband_ε2": {"0.5 eV": 62, "0.75 eV": 34, "1 eV": 21, "1.25 eV": 18, "1.5 eV": 18, "2 eV": 13, "3 eV": 7.4, "5 eV": 8.3}, "plasmonic_quality_−ε1/ε2_at_633_nm": 0.28, "colour_CIELAB": {"L*": 77, "a*": 1, "b*": 1, "C*": 1}, "sunlight_absorbed_by_an_opaque_piece_percent": 41, "daylight_through_a_10_nm_film_percent": 34, "width_of_hyperbolic_range_eV": 0.0, "absorption_of_a_small_sphere_in_water_um2_per_um3": {"400 to 700 nm": 26, "700 to 1350 nm": 7.6}, "mean_interband_ε2_from_800_to_2500_nm": 27}, "structure": {"cell": {"a": 3.441, "c": 14.71}, "sites": [["Sc", "2g", 0, 0, 0.1326], ["Sc", "2g", 0, 0, 0.3956], ["Mg", "1c", 0.5, 0.5, 0], ["Mg", "2h", 0.5, 0.5, 0.2618], ["Pd", "1d", 0.5, 0.5, 0.5]], "relaxed_in": "r²SCAN", "starting_structure": "a calculated one from the Alexandria database"}, "ground_state": {"method": "r²SCAN", "program": "dft", "energy_above_hull_meV_per_atom": 25, "magnetic_order": "antiferromagnetic", "kind_of_order_is_decided_in_this_method": false}, "notes_on_the_results": {"notes": ["The free electrons' plasma energy is 3.40 eV (3.4 across c and 3.3 along c). The mean ε₁ first rises through zero at 3.61 eV, but with an ε₂ of 5.5 that is too damped to count as a plasmon. The lowest zero that is sharp, or has little loss, is the plasmon at 11.82 eV.", "Up to 8 eV, the mean ε₂ of the transitions between bands has a local peak of 9.2 at 4.8 eV. It is already over 1 at 0.3 eV, the lowest energy that is looked at, so no onset is given. A clear window, in which it stays under 1 just above the plasmon, is looked for only where the plasmon lies under 5 eV.", "At 633 nm, depending on the polarisation, it reflects 51% across c and 59% along c, a contrast of 8 points.", "Between 0.5 and 5 eV, a small sphere of it in water absorbs with its most prominent peak at 3.40 eV, where its cross-section for each volume is 54 μm² per μm³ and ε is −1.8 + 5.7i for the polarisation that absorbs most. The sphere's plasmon needs ε₁ near −3.5 and a small ε₂.", "From 3.34 eV to 3.77 eV, ε₁ is negative for one polarisation and positive for another, and that is the widest of several such stretches. But to count as hyperbolic it has to be larger in size than ε₂ in both, and no such range is 0.05 eV wide. Within that stretch it comes nearest at 3.53 eV, where ε is −1.0 + 5.4i across c and 1.0 + 5.5i along c.", "The remaining notes are on the crystal's structure and ground state.", "The magnetic order is undecided, since the lowest states are too close to rank with confidence. DFT often gives a metal weak moments that the real one lacks, so this one's may not be real."]}, "run_times": {"this_property": ["r²SCAN single point with independent-particle optics (8 atoms, 512 k-points, 128-point k-mesh for the optics, 124 bands, k·p interpolation between the k-points, spin-polarised): 2.4 min on 4 vCPUs (AMD EPYC)."]}}